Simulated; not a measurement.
{"formula": "K3MgCl5", "space_group": "I4/mcm", "property": "electric field gradients and quadrupole couplings", "method": {"name": "r²SCAN+rVV10", "program": "dft", "known_error": "In our tests on 74 crystals, 83 quadrupole couplings of various elements lay typically 10% from the measured ones, and within 25% four times in five, though small ones can be far off."}, "notes": ["The gradients are for atoms at rest. Vzz is the tensor's principal value of largest size. A coupling is the size of eQVzz/h, for the isotope's tabulated quadrupole moment Q (Stone, IAEA, INDC(NDS)-0833, 2021). A site's number counts its element's sites in the structure's order.", "The remaining notes are on the crystal's structure and ground state.", "The gap of a halide in r²SCAN+rVV10 is typically 25 to 35% too narrow, by our tests."], "structure": {"cell": {"a": 8.287, "c": 14.241}, "sites": [["K", "4a", 0, 0, 0.25], ["K", "8h", 0.1584, 0.6584, 0], ["Mg", "4b", 0, 0.5, 0.25], ["Cl", "4c", 0, 0, 0], ["Cl", "16l", 0.1538, 0.6538, 0.3514]], "relaxed_in": "r²SCAN+rVV10", "starting_structure": "a calculated one from the Alexandria database"}, "values": {"sites": {"K1": {"Vzz_1e21_V_per_m2": -0.55, "asymmetry": 0.0, "isotope": "39K", "quadrupole_coupling_size_MHz": 0.808, "highest_NQR_line_MHz": 0.404}, "K2": {"Vzz_1e21_V_per_m2": -1.85, "asymmetry": 0.18, "isotope": "39K", "quadrupole_coupling_size_MHz": 2.7, "highest_NQR_line_MHz": 1.36}, "Mg": {"Vzz_1e21_V_per_m2": -0.62, "asymmetry": 0.0, "isotope": "25Mg", "quadrupole_coupling_size_MHz": 2.97, "highest_NQR_line_MHz": 0.89}, "Cl1": {"Vzz_1e21_V_per_m2": 0.48, "asymmetry": 0.0, "Vzz_axis": "along c", "isotope": "35Cl", "quadrupole_coupling_size_MHz": 0.956, "highest_NQR_line_MHz": 0.478}, "Cl2": {"Vzz_1e21_V_per_m2": 4.17, "asymmetry": 0.04, "Vzz_axis": "towards a neighbouring Mg", "isotope": "35Cl", "quadrupole_coupling_size_MHz": 8.24, "highest_NQR_line_MHz": 4.12}}}, "ground_state": {"method": "r²SCAN+rVV10", "program": "dft", "energy_above_hull_meV_per_atom": 39, "magnetic_order": "none"}, "notes_on_the_results": {"notes": ["By Löwdin's projections, Cl1's p orbital along the axis of Vzz holds 1.94 electrons, and the two across it 1.94 each on average; Cl2's p orbital along the axis of Vzz holds 1.88 electrons, and the two across it 1.95 each on average. These counts move charge from anions to cations, so they compare only between sites with like neighbours, and to about 0.03 electron. In our tests an imbalance of under 0.2 electron followed the gradient poorly."]}, "run_times": {"this_property": ["r²SCAN+rVV10 single point with electric field gradients (18 atoms, 75 k-points): 21 s on 4 vCPUs (Intel Xeon).", "r²SCAN+rVV10 single point (18 atoms, 75 k-points): 24 s on 4 vCPUs (Intel Xeon).", "Together these used 3.0 vCPU-minutes."]}}